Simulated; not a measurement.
{"title": "Selective deposition: binding and first reactions of Hf(NEtMe)₄ [tetrakis(ethylmethylamido)hafnium] on bare Pt(111)", "notation": "A star marks what is bound to the surface. NEtMe is ethylmethylamido.", "series": [{"series": "Selective deposition: Hf(NEtMe)₄ [tetrakis(ethylmethylamido)hafnium] on each surface", "what_changes": "the surface"}, {"series": "Selective deposition: each precursor on bare Pt(111)", "what_changes": "the precursor"}], "method": {"slab": "The slab was cut from the bulk crystal, with 4 atomic layers. The lowest 2 are held at the bulk's places. For this record DFT relaxed all but the 32 held atoms of the slab's 64 (Pt₆₄), in a periodic cell of 11.10 by 11.10 Å at 120° (1.07 nm²) that is 30 Å high.", "dft": "Plane-wave PAW DFT, with a cutoff of 570 eV (around which the plane waves fade out), a 3×3 mesh of k-points centred on Γ, Gaussian smearing of 0.2 eV and a dipole correction. Each gas is one molecule in a box, at the same cutoff. Structures were converged on r²SCAN+rVV10's own forces, to 0.03 eV/Å unless a doubt says otherwise, by our optimiser, in which a learned potential only chooses the next point. Each energy is then a single point with a search for lower electronic states, magnetic ones included. The values in optB88-vdW, rev-vdW-DF2 and RPBE are such single points on r²SCAN+rVV10's structures, and not those methods' own minima or saddles. RPBE has no dispersion term, so can put a state that dispersion binds, as it does a large adsorbed molecule, far too high.", "search_for_poses": "Poses of the whole molecule were proposed by the learned potential PET-MAD-S 1.6.0 and another learned potential, from 240 starts and by brief heating. DFT relaxed 5 of the lowest. The bound state is the lowest that stayed whole, of those and of the reactions' own starts, and a lower one may exist.", "search_for_reactions": "The sorts of reaction were chosen by rule, from the molecule's groups and the face's sites. Each was searched with the potential PET-MAD (PET-MAD-S 1.6, learned from r²SCAN without spin), with D3(BJ) added, from many docked starts at a few sites of each kind and from the lowest poses, by climbing from half-made bonds and by driving them. DFT followed the likeliest paths of the likeliest sorts, going by their tops and by how firmly their products are held. A product is its own path's, and a lower one may lie at another site. A saddle has a negative curvature in DFT, and was followed down on both sides. No barrier was searched for between the gas, the bound state and a path's own start. A lower path, or another reaction altogether, may exist.", "warnings": "The optimiser's points go through the program's interface for dynamics, which can warn of a trajectory's energy whenever the search jumps to an unrelated structure. A real change of electronic state at a given structure shows against its single point, and is then listed as a doubt.", "states": "All of these are r²SCAN+rVV10's, unless a key names another method. An atom's number is its place in the cell, and a bonded neighbour is any atom within about 1.3 times the sum of the covalent radii, which at a saddle can be a mere contact. Energies count from the surface before the step, with any arriving gas far away. An imaginary wavenumber is from DFT's curvature along a direction that the optimiser's model gave, so its size is a lower limit. Atoms' moments are Hirshfeld's. Where a molecule has no bound empty level, its LUMO is a state of its box. A d band's centre is taken from 10 eV below the Fermi level to 5 eV above. The dipole is the whole cell's, and is positive where its positive end is on top. Lists of vibrations hold the other atoms still, and so can give a smaller imaginary one. Positions are those of the molecule and the atoms that hold it, with the vacuum along +z."}, "known_errors": ["This method's transition states missed our check against measurements: r²SCAN+rVV10 put 18 of 19, mostly of small molecules on silicon and metals, lower against the gas than experiments do, and was off by 0.38 eV on average (76% of their mean size, or 3.7 decades in a rate at 250 °C), and rev-vdW-DF2 by 0.30 eV (59%). A second check judged r²SCAN+rVV10's mean errors by pass marks that we fixed beforehand. Its measurements are mostly of small molecules, and its desorptions mostly of weakly bound ones, near 200 K. The 55 free-energy barriers to desorption from metals were 22% off, mostly too high, which passes, but is no better than guessing one value for all (rev-vdW-DF2 was 30% off, mostly too low, and misses). Without Au and Ag r²SCAN+rVV10's error is 32%, which would miss. The 31 on bare oxides and graphite were 18% off, which passes (rev-vdW-DF2 was 29% off, and misses). The 20 prefactors of desorption were 1.5 decades off, mostly too high, which only just passes, but is no better than guessing one value for all. The 16 free-energy barriers to a first reaction on metals were 26% off, mostly too low, which misses (rev-vdW-DF2 was 26% off, mostly too low, and misses). The 14 free-energy barriers to a layer's decomposition on metals were 51% off, mostly too high, which misses, and is no better than guessing one value for all (rev-vdW-DF2 was 50% off, and misses). The worst was four times too high, in a perfect layer that left its fragments no free site, and 3 more layers gave no value. The 10 chances that a precursor reacts at a collision were 4.2 decades off, too high in 8, which misses, and is no better than guessing one value for all (rev-vdW-DF2 was 4.0 decades off, too high in 8, and misses). About half of those references are our estimates from the dose that saturates a face, whereas the calculation is for its best site. The 12 chances that H₂ or CH₄ reacts at a collision with a metal were 1.6 decades off, too high in 12, which passes (rev-vdW-DF2 was 1.0 decades off, too high in 10, and passes). The 43 full layers' densities were 27% off, which misses. On metals the outcome was right for 42 of 43 molecules that react on heating, and 18 of 27 that leave whole, which misses. Another 5 of its slowest cases hadn't ended. No rate was checked for a precursor of Mo, Ru or Hf, on a native oxide, or for any precursor on a layer.", "In r²SCAN+rVV10, 39 bound states moved by 0.02 eV on average (1% of the binding), and by 0.2 eV at most. The tops of 34 fastest reactions moved by 0.11 eV (11% of the barrier): four were lower by 0.1 to 0.5 eV, and three were higher, the worst by 0.8 and 1.2 eV. Once a slower reaction's top fell by 0.5 eV, which made it the fastest. Both searches share their potentials and their rules for sites, so they can miss the same path.", "Outside the rates, energies are electronic ones, extrapolated to no smearing, with no zero-point, thermal or entropy terms and no spin–orbit coupling. They hold for this slab and coverage, and the slab's size wasn't varied for this case.", "The face is one ideal slab, without steps, defects or impurities other than any that its description names, and it carries one such molecule in each cell.", "These are calculated steps on ideal slabs, and no forecast of whether or where a film grows, even where the methods agree. A rule that we built on such steps called 22 of 50 published cases of selective deposition rightly (44%), where always saying “no selectivity” gets 25."], "doubts": ["Some of these results are doubtful; see the notes after them."], "binding": {"value": {"quantity": "adsorption energy, which is negative where it binds. With its sign turned it's the barrier to desorption, if none lies in the way of adsorption", "eV": {"r²SCAN+rVV10": -4.21, "optB88-vdW": -3.65, "rev-vdW-DF2": -3.41, "RPBE": 0.37}, "agreement": "The slab's 3 methods with dispersion agree on the sign, and span 0.80 eV, or 19% of r²SCAN+rVV10's value. RPBE, without dispersion, has the opposite sign to r²SCAN+rVV10."}, "relaxed_poses_above_the_lowest_in_r²SCAN+rVV10_eV": "0.00, 0.05, 0.13, 0.30, 0.55. These are the relaxations' own energies, before any search for a lower magnetic state.", "held_by": "4 bonds between its Hf and the face's Pt and 2 bonds between its N and the face's Pt", "shortest_distances_Å": {"its Hf to the face's Pt": 2.81, "its N to the face's Pt": 2.09}, "its_most_stretched_bond": "Hf–N, by 18%", "states": {"the surface alone": {"bonded_neighbours_Å": {"Pt56": "9 Pt at 2.78 to 2.79", "Pt60": "9 Pt at 2.77 to 2.79"}, "bader_charges_e": {"Pt56": -0.05, "Pt60": -0.05}, "work_function_eV": 5.82, "d_band_centres_from_the_fermi_level_eV": {"Pt56": -2.42, "Pt60": -2.42}, "dipole_e_Å": 0.0}, "the free molecule": {"bonded_neighbours_Å": {"Hf65": "N80 2.03, N68 2.04, N104 2.05, N92 2.05"}, "bader_charges_e": {"Hf65": 2.41}, "homo_lumo_gap_eV": {"r²SCAN+rVV10": 4.31}}, "the bound molecule": {"bonded_neighbours_Å": {"Pt56": "9 Pt at 2.76 to 2.83, Hf65 2.82", "Pt60": "9 Pt at 2.76 to 2.85, Hf65 2.81", "Hf65": "N68 2.04, N92 2.06, N104 2.34, N80 2.40, Pt60 2.81, Pt56 2.82, Pt55 3.25, Pt57 3.40"}, "bader_charges_e": {"Pt56": -0.28, "Pt60": -0.31, "Hf65": 2.38, "sum over the atoms from the gas": 0.65}, "work_function_eV": 3.9, "dipole_e_Å": 1.13}}, "vibrations": {"method": "r²SCAN+rVV10, harmonic, with imaginary wavenumbers written as negative", "moving_atoms": "C12H32HfN4", "zero_point_energy_less_the_reactants_eV": 0.07, "wavenumbers_per_cm": [3136, 3106, 3098, 3097, 3094, 3093, 3089, 3088, 3083, 3073, 3071, 3046, 3033, 3028, 3025, 3023, 3007, 3006, 3005, 2998, 2987, 2982, 2977, 2964, 2942, 2928, 2921, 2916, 2907, 2898, 2822, 2763, 1509, 1499, 1495, 1491, 1485, 1485, 1483, 1481, 1477, 1468, 1461, 1459, 1457, 1455, 1449, 1441, 1438, 1438, 1433, 1430, 1424, 1422, 1412, 1411, 1387, 1376, 1372, 1368, 1367, 1365, 1351, 1345, 1343, 1329, 1308, 1305, 1228, 1219, 1192, 1175, 1147, 1142, 1140, 1136, 1124, 1120, 1118, 1114, 1095, 1088, 1085, 1062, 1057, 1056, 1038, 1033, 990, 983, 975, 974, 886, 879, 837, 822, 816, 803, 794, 772, 568, 564, 561, 551, 478, 470, 443, 413, 395, 391, 368, 318, 314, 300, 293, 286, 281, 270, 266, 259, 255, 247, 237, 232, 224, 220, 205, 189, 183, 178, 171, 149, 143, 142, 135, 133, 121, 116, 104, 97, 91, 85, 82, 53, 46, 38, 35]}, "positions_Å": "Pt55 5.55 1.60 13.00; Pt56 4.13 4.00 12.87; Pt57 5.55 6.40 13.04; Pt60 6.96 4.01 12.90; Hf65 5.54 3.87 15.31; C66 1.39 3.15 16.24; C67 2.46 4.24 16.17; N68 3.83 3.81 16.43; C69 3.95 3.24 17.77; H70 1.62 2.33 15.56; H71 1.26 2.75 17.25; H72 0.44 3.57 15.92; H73 2.19 5.05 16.88; H74 2.42 4.67 15.16; H75 4.96 2.87 17.94; H76 3.72 3.98 18.54; H77 3.28 2.39 17.91; C78 6.80 8.38 15.89; C79 6.73 6.87 15.77; N80 5.54 6.26 15.13; C81 4.34 6.90 15.69; H82 6.06 8.78 16.59; H83 6.63 8.90 14.92; H84 7.79 8.67 16.24; H85 7.62 6.49 15.25; H86 6.76 6.47 16.79; H87 4.35 6.78 16.78; H88 3.44 6.44 15.29; H89 4.29 7.97 15.45; C90 7.33 3.54 19.19; C91 6.98 4.49 18.05; N92 7.06 3.95 16.70; C93 8.45 3.71 16.32; H94 8.32 3.10 19.05; H95 6.61 2.73 19.30; H96 7.35 4.09 20.13; H97 5.97 4.89 18.22; H98 7.66 5.36 18.12; H99 8.53 3.49 15.25; H100 8.90 2.88 16.87; H101 9.06 4.61 16.50; C102 6.99 0.58 17.02; C103 6.85 0.82 15.53; N104 5.63 1.54 15.11; C105 4.46 0.81 15.61; H106 7.99 0.19 17.21; H107 6.28 -0.16 17.40; H108 6.87 1.51 17.58; H109 6.87 -0.16 15.01; H110 7.71 1.38 15.16; H111 4.45 0.83 16.71; H112 4.49 -0.24 15.28; H113 3.54 1.26 15.25"}, "reactions": [{"sort": "scission of one of its C–H bonds", "equation": "Hf(NEtMe)₄ → C₁₂H₃₁HfN₄* + H*, by C–H scission", "reacting_bonds": {"where_the_path's_search_began": "at a C bonded to three H and one N, with the molecule's H brought to a Pt atom bonded to nine Pt, and its C to a Pt atom bonded to nine Pt", "bonds_to_break": ["C93–H101"], "pairs_that_the_search_drew_together": ["H101–Pt51", "C93–Pt50"]}, "outcome": "One saddle was found on the path. The product has a lower form, which a learned potential found and DFT relaxed, and the way to it wasn't calculated. The reaction energy is that form's.", "doubts": ["Some of these results are doubtful; see the notes after them."], "values": [{"quantity": "barrier, from the bound molecule to the highest saddle", "eV": {"r²SCAN+rVV10": 0.74, "optB88-vdW": 0.79, "rev-vdW-DF2": 0.7, "RPBE": 0.79}, "agreement": "The slab's 3 methods with dispersion span 0.09 eV, or 12% of r²SCAN+rVV10's value."}, {"quantity": "energy of the highest saddle, from the reactants apart", "eV": {"r²SCAN+rVV10": -3.48, "optB88-vdW": -2.86, "rev-vdW-DF2": -2.7, "RPBE": 1.16}, "agreement": "The slab's 3 methods with dispersion agree on the sign, and span 0.78 eV, or 22% of r²SCAN+rVV10's value. RPBE, without dispersion, has the opposite sign to r²SCAN+rVV10."}, {"quantity": "reaction energy with all the products on the surface, from the reactants apart", "eV": {"r²SCAN+rVV10": -4.3, "optB88-vdW": -3.46, "rev-vdW-DF2": -3.37, "RPBE": 0.65}, "agreement": "The slab's 3 methods with dispersion agree on the sign, and span 0.93 eV, or 22% of r²SCAN+rVV10's value. RPBE, without dispersion, has the opposite sign to r²SCAN+rVV10."}], "states": [{"state": "the path's start", "is": "a minimum", "energy_eV": -3.87, "lengths_Å": {"C93–H101": 1.1, "H101–Pt51": 2.37, "C93–Pt50": 3.07}, "bonded_neighbours_Å": {"Pt50": "N92 2.23, 9 Pt at 2.79 to 3.01, Hf65 2.81", "Pt51": "9 Pt at 2.72 to 2.81", "C93": "H100 1.09, H99 1.09, H101 1.10, N92 1.47", "H101": "C93 1.10"}, "bader_charges_e": {"Pt50": -0.04, "Pt51": -0.08, "C93": 0.33, "H101": 0.03, "sum over the atoms from the gas": 0.64}, "work_function_eV": 3.48, "dipole_e_Å": 1.38, "other_bonds_since_the_reactants": "Pt49–Hf65, Pt49–N68, Pt50–Hf65, Pt50–N92, Pt61–Hf65 and Pt61–N104 formed"}, {"state": "the saddle", "is": "a saddle", "energy_eV": -3.48, "lengths_Å": {"C93–H101": 1.57, "H101–Pt51": 1.61, "C93–Pt50": 3.51}, "imaginary_wavenumber_per_cm": 345, "bonded_neighbours_Å": {"Pt50": "Hf65 2.76, 9 Pt at 2.76 to 2.86", "Pt51": "H101 1.61, 9 Pt at 2.75 to 2.83", "C93": "H100 1.09, H99 1.09, N92 1.31", "H101": "Pt51 1.61"}, "bader_charges_e": {"Pt50": -0.29, "Pt51": -0.04, "C93": 0.61, "H101": 0.0, "sum over the atoms from the gas": 0.88}, "work_function_eV": 3.46, "dipole_e_Å": 1.38, "other_bonds_since_the_reactants": "Pt49–Hf65, Pt49–N68, Pt50–Hf65, Pt61–Hf65 and Pt61–N104 formed"}, {"state": "the path's end", "is": "a minimum", "energy_eV": -3.56, "lengths_Å": {"C93–H101": 2.21, "H101–Pt51": 1.55, "C93–Pt50": 3.58}, "bonded_neighbours_Å": {"Pt50": "Hf65 2.74, 9 Pt at 2.75 to 2.90", "Pt51": "H101 1.55, 9 Pt at 2.75 to 2.86", "C93": "H100 1.09, H99 1.09, N92 1.27", "H101": "Pt51 1.55"}, "bader_charges_e": {"Pt50": -0.31, "Pt51": -0.03, "C93": 0.73, "H101": -0.03, "sum over the atoms from the gas": 0.94}, "work_function_eV": 3.33, "dipole_e_Å": 1.46, "other_bonds_since_the_reactants": "Pt49–Hf65, Pt49–N68, Pt50–Hf65, Pt61–Hf65 and Pt61–N104 formed"}, {"state": "the settled product", "bonded_neighbours_Å": {"Pt50": "N92 2.22, 9 Pt at 2.70 to 2.91, Hf65 2.75", "Pt51": "C93 2.08, 9 Pt at 2.70 to 2.91", "C93": "H99 1.09, H100 1.09, N92 1.44, Pt51 2.08", "H101": "Pt56 1.55"}, "bader_charges_e": {"Pt50": -0.06, "Pt51": 0.06, "C93": 0.32, "H101": -0.04}, "work_function_eV": 3.45, "dipole_e_Å": 1.4}], "vibrations_at_its_top": {"method": "r²SCAN+rVV10, harmonic, with imaginary wavenumbers written as negative", "moving_atoms": "C12H32HfN4", "zero_point_energy_less_the_reactants_eV": -0.07, "wavenumbers_per_cm": [3179, 3121, 3113, 3104, 3104, 3097, 3095, 3091, 3090, 3080, 3079, 3077, 3075, 3055, 3034, 3028, 3022, 3019, 3016, 3003, 2973, 2957, 2943, 2940, 2925, 2918, 2913, 2911, 2904, 2835, 2713, 1815, 1533, 1511, 1502, 1498, 1491, 1489, 1486, 1480, 1477, 1476, 1474, 1464, 1461, 1456, 1454, 1448, 1445, 1440, 1435, 1434, 1417, 1413, 1408, 1380, 1380, 1377, 1372, 1368, 1358, 1344, 1333, 1329, 1317, 1305, 1296, 1224, 1221, 1197, 1191, 1148, 1143, 1137, 1131, 1128, 1123, 1112, 1092, 1086, 1085, 1072, 1058, 1045, 1038, 1027, 987, 980, 978, 940, 878, 846, 836, 823, 803, 794, 792, 784, 719, 623, 597, 579, 563, 532, 494, 473, 446, 403, 386, 376, 376, 346, 336, 316, 304, 299, 294, 290, 274, 273, 256, 251, 234, 231, 230, 223, 203, 194, 187, 177, 163, 152, 143, 140, 128, 115, 108, 101, 88, 81, 78, 63, 49, 44, 41, 31, -355]}, "positions_Å": {"the saddle": "Pt49 0.04 6.42 13.06; Pt50 -1.38 8.84 12.93; Pt51 -2.78 11.22 12.86; Pt61 -2.84 6.40 13.05; Hf65 -1.36 7.53 15.36; C66 1.95 7.30 17.07; C67 1.63 7.24 15.58; N68 0.47 6.39 15.22; C69 0.71 5.01 15.65; H70 1.07 7.56 17.66; H71 2.37 6.37 17.45; H72 2.71 8.08 17.22; H73 2.51 6.87 15.02; H74 1.45 8.25 15.19; H75 -0.12 4.36 15.38; H76 1.61 4.62 15.15; H77 0.87 4.97 16.73; C78 -0.84 8.85 19.40; C79 -1.93 8.32 18.47; N80 -1.47 7.38 17.46; C81 -1.20 6.10 18.09; H82 -0.08 9.40 18.84; H83 -0.33 8.04 19.94; H84 -1.26 9.52 20.15; H85 -2.70 7.84 19.09; H86 -2.42 9.18 18.00; H87 -0.30 6.12 18.73; H88 -1.05 5.31 17.36; H89 -2.04 5.80 18.74; C90 -0.22 11.77 16.70; C91 -0.17 10.39 16.06; N92 -1.44 9.70 15.86; C93 -2.54 10.41 15.85; H94 0.80 12.11 16.85; H95 -0.73 11.75 17.67; H96 -0.72 12.49 16.04; H97 0.29 10.50 15.05; H98 0.49 9.73 16.63; H99 -2.57 11.39 16.31; H100 -3.49 9.89 15.74; H101 -2.70 11.14 14.46; C102 -5.61 6.42 15.94; C103 -4.29 7.16 15.76; N104 -3.16 6.37 15.18; C105 -3.16 5.01 15.72; H106 -6.37 7.15 16.21; H107 -5.56 5.67 16.74; H108 -5.93 5.93 15.02; H109 -3.95 7.52 16.74; H110 -4.46 8.02 15.10; H111 -3.98 4.42 15.29; H112 -3.27 5.04 16.81; H113 -2.23 4.49 15.45", "the settled product": "Pt49 0.03 6.41 13.08; Pt50 -1.36 8.88 12.99; Pt51 -2.79 11.17 12.98; Pt56 -1.40 13.62 12.91; Pt61 -2.85 6.37 13.05; Hf65 -1.51 7.42 15.32; C66 1.86 7.17 17.13; C67 1.62 7.06 15.63; N68 0.37 6.35 15.24; C69 0.43 4.97 15.73; H70 1.00 7.60 17.64; H71 2.10 6.21 17.59; H72 2.72 7.83 17.28; H73 2.46 6.53 15.15; H74 1.60 8.05 15.17; H75 -0.46 4.41 15.41; H76 1.30 4.46 15.30; H77 0.51 4.94 16.82; C78 -0.95 9.26 19.18; C79 -2.03 8.80 18.20; N80 -1.66 7.65 17.38; C81 -1.51 6.46 18.19; H82 -1.31 10.13 19.74; H83 -0.04 9.54 18.66; H84 -0.71 8.48 19.91; H85 -2.94 8.56 18.77; H86 -2.30 9.62 17.54; H87 -0.61 6.47 18.82; H88 -1.42 5.57 17.56; H89 -2.37 6.30 18.85; C90 -0.30 11.41 16.43; C91 -0.25 10.11 15.67; N92 -1.53 9.59 15.09; C93 -2.60 10.54 14.95; H94 0.70 11.59 16.84; H95 -1.01 11.40 17.26; H96 -0.53 12.25 15.77; H97 0.49 10.21 14.86; H98 0.13 9.32 16.33; H99 -2.45 11.44 15.54; H100 -3.57 10.08 15.18; H101 -1.42 13.77 14.45; C102 -4.92 6.78 17.04; C103 -4.47 6.96 15.60; N104 -3.26 6.20 15.19; C105 -3.34 4.81 15.65; H106 -4.11 6.98 17.74; H107 -5.32 5.79 17.22; H108 -5.72 7.50 17.23; H109 -4.30 8.02 15.37; H110 -5.30 6.67 14.92; H111 -4.25 4.34 15.26; H112 -3.36 4.77 16.75; H113 -2.49 4.24 15.28"}, "notes_on_the_results": {"doubts": ["In the saddle the molecule comes within 2.4 Å of its periodic image, so the values are those of a crowded layer.", "The program warned of the electronic state or energy of the surface before the step (unconfirmed nonmagnetic state).", "The program warned of the electronic state or energy of the path's start (unconfirmed nonmagnetic state).", "The program warned of the electronic state or energy of the saddle (unconfirmed nonmagnetic state).", "The program warned of the electronic state or energy of the path's end (unconfirmed nonmagnetic state).", "The program warned of the electronic state or energy of the settled product (unconfirmed nonmagnetic state)."]}}, {"sort": "scission of its Hf–NEtMe bond", "equation": "Hf(NEtMe)₄ → Hf(NEtMe)₃* + NEtMe*", "reacting_bonds": {"where_the_path's_search_began": "with the molecule's Hf brought to a Pt atom bonded to nine Pt, and its N to a Pt atom bonded to nine Pt", "bonds_to_break": ["Hf65–N80"], "pairs_that_the_search_drew_together": ["Hf65–Pt60", "N80–Pt57"]}, "outcome": "One saddle was found on the path.", "doubts": ["Some of these results are doubtful; see the notes after them."], "values": [{"quantity": "barrier, from the bound molecule to the highest saddle", "eV": {"r²SCAN+rVV10": 0.67, "optB88-vdW": 0.65, "rev-vdW-DF2": 0.65, "RPBE": 0.49}, "agreement": "The slab's 3 methods with dispersion span 0.02 eV, or 3% of r²SCAN+rVV10's value."}, {"quantity": "energy of the highest saddle, from the reactants apart", "eV": {"r²SCAN+rVV10": -3.54, "optB88-vdW": -3.0, "rev-vdW-DF2": -2.76, "RPBE": 0.85}, "agreement": "The slab's 3 methods with dispersion agree on the sign, and span 0.78 eV, or 22% of r²SCAN+rVV10's value. RPBE, without dispersion, has the opposite sign to r²SCAN+rVV10."}, {"quantity": "reaction energy with all the products on the surface, from the reactants apart", "eV": {"r²SCAN+rVV10": -4.09, "optB88-vdW": -3.48, "rev-vdW-DF2": -3.28, "RPBE": 0.46}, "agreement": "The slab's 3 methods with dispersion agree on the sign, and span 0.81 eV, or 20% of r²SCAN+rVV10's value. RPBE, without dispersion, has the opposite sign to r²SCAN+rVV10."}], "notes": ["In the potential, 2 of the 19 paths that were found reached the product with no saddle.", "In optB88-vdW the atoms' moments differ much from r²SCAN+rVV10's in the saddle.", "In rev-vdW-DF2 the atoms' moments differ much from r²SCAN+rVV10's in the saddle.", "In RPBE the atoms' moments differ much from r²SCAN+rVV10's in the saddle."], "states": [{"state": "the saddle", "is": "a saddle", "energy_eV": -3.54, "lengths_Å": {"Hf65–N80": 3.75, "Hf65–Pt60": 2.86, "N80–Pt57": 1.99}, "imaginary_wavenumber_per_cm": 124, "bonded_neighbours_Å": {"Pt57": "N80 1.99, 9 Pt at 2.77 to 2.98", "Pt60": "9 Pt at 2.77 to 2.89, Hf65 2.86", "Hf65": "N68 2.03, N92 2.06, N104 2.16, Pt56 2.71, Pt60 2.86, Pt55 2.92", "N80": "C81 1.45, C79 1.46, Pt57 1.99"}, "bader_charges_e": {"Pt57": 0.2, "Pt60": -0.28, "Hf65": 2.31, "N80": -0.92, "sum over the atoms from the gas": 0.74}, "moments_muB": {"cell": 2.55, "Pt57": 0.16, "Pt60": 0.03, "Hf65": 0.0, "N80": 0.38}, "work_function_eV": 3.77, "dipole_e_Å": 1.2, "other_bonds_since_the_reactants": "Pt55–Hf65, Pt55–N104 and Pt56–Hf65 formed"}, {"state": "the path's end", "is": "a minimum", "energy_eV": -4.09, "lengths_Å": {"Hf65–N80": 4.23, "Hf65–Pt60": 2.8, "N80–Pt57": 2.12}, "bonded_neighbours_Å": {"Pt57": "N80 2.12, 9 Pt at 2.76 to 3.02", "Pt60": "9 Pt at 2.75 to 2.86, Hf65 2.80", "Hf65": "N68 2.04, N92 2.06, N104 2.18, Pt56 2.70, Pt60 2.80, Pt55 2.97", "N80": "C81 1.47, C79 1.48, Pt58 2.10, Pt57 2.12"}, "bader_charges_e": {"Pt57": 0.09, "Pt60": -0.28, "Hf65": 2.31, "N80": -0.92, "sum over the atoms from the gas": 0.68}, "work_function_eV": 3.78, "dipole_e_Å": 1.2, "other_bonds_since_the_reactants": "Pt55–Hf65, Pt55–N104, Pt56–Hf65 and Pt58–N80 formed"}], "notes_on_the_results": {"doubts": ["In the saddle the molecule comes within 2.4 Å of its periodic image, so the values are those of a crowded layer.", "At the saddle none of the step's own bonds is clearly forming or breaking: each is either well beyond a bond's length or little changed by the unstable mode, in which N80 moves most. So it's either a very loose saddle or that of another motion on the way, such as a group's turning. Values that rest on it are this path's, and a better path may lie lower.", "The program warned of the electronic state or energy of the surface before the step (unconfirmed nonmagnetic state).", "The program warned of the electronic state or energy of the path's start (unconfirmed state).", "The program warned of the electronic state or energy of the saddle (unconfirmed state).", "The program warned of the electronic state or energy of the path's end (unconfirmed state)."]}}], "rates": {"about": "Rates are by transition-state theory, from each named method's energies on r²SCAN+rVV10's structures, with a value for each temperature. The spread is the range of the methods' logarithms. rev-vdW-DF2 and optB88-vdW are close kin, so their agreement shows little. Gases are ideal, with their translation, rigid rotation, symmetry number and spin. Calculated vibrations are r²SCAN+rVV10's harmonic ones, of the whole molecule and of the surface's light atoms that it engages. A small imaginary one counts as real, and any under 50 cm⁻¹ is raised to that. Estimated vibrations come from a rule of ours, which turns a gas's rigid motions into soft vibrations and is fitted to calculated ones, so their prefactors are only typical ones. On 919 calculated states, most of them outside that fit, it misses the free energy's thermal part by 12% on average (about 13-fold in a rate at 280 °C), and by far more with bulky ligands, so it's shifted to match a like calculated state where there is one. Every site is taken to cover 0.2 nm², to match the calculated one, to ignore its neighbours and to trap each molecule that strikes it while it's empty. Desorption follows from that by detailed balance. “At once” marks a constant over kT/h, about 10¹³ s⁻¹, where this theory fails and no spread is given. A reaction's rate is how fast an unreacted site is converted for good, if that were its only reaction. A product can fall back until its by-product leaves, or until a further step uses it up, which is assumed to take a second. Only the time that a site spends unreacted is counted, so a rate can exceed that step's. An H atom that splits off an arriving molecule on a metal is assumed not to return. The rate includes the wait for a molecule, so it can't exceed the collisions, and methods that all reach that limit may still differ on the barrier. Tunnelling, other conformers and a weakly bound molecule's free gliding are left out, so the spread isn't the whole error. These are single steps on an ideal face, and not rates of growth.", "celsius": [150, 250, 350, 450], "gas_pressure_Pa": 10, "log10_collisions_with_a_site_per_second": [4.1, 4.1, 4.0, 4.0], "the_whole_molecule": {"vibrations": "calculated", "entropy_of_adsorption_J_per_mol_K_at_250_C_and_1_bar": -305, "desorption": {"log10_prefactor_per_second_at_250_C": 23.8, "arrhenius_activation_energy_eV_at_250_C": {"r²SCAN+rVV10": 4.14, "rev-vdW-DF2": 3.33, "optB88-vdW": 3.58}, "log10_rate_constant_per_second": {"r²SCAN+rVV10": [-25.6, -16.1, -9.8, -5.2], "rev-vdW-DF2": [-16.0, -8.4, -3.2, 0.5], "optB88-vdW": [-18.9, -10.7, -5.2, -1.2], "spread": [9.6, 7.7, 6.6, 5.7]}}, "log10_share_of_sites_taken_if_it_did_not_react": {"r²SCAN+rVV10": [0.0, 0.0, 0.0, 0.0], "rev-vdW-DF2": [0.0, 0.0, 0.0, 0.0], "optB88-vdW": [0.0, 0.0, 0.0, 0.0], "spread": [0.0, 0.0, 0.0, 0.0]}}, "reactions": [{"equation": "Hf(NEtMe)₄ → C₁₂H₃₁HfN₄* + H*, by C–H scission", "note": "By r²SCAN+rVV10 at 150 °C its H could return within a second, so its rate holds only if that H is carried off.", "vibrations": "calculated and estimated", "over_its_transition_state_from_the_bound_molecule": {"log10_prefactor_per_second_at_250_C": 13.1, "arrhenius_activation_energy_eV_at_250_C": {"r²SCAN+rVV10": 0.63, "rev-vdW-DF2": 0.59, "optB88-vdW": 0.68}, "log10_rate_constant_per_second": {"r²SCAN+rVV10": [5.7, 7.1, 8.0, 8.8], "rev-vdW-DF2": [6.1, 7.4, 8.3, 9.0], "optB88-vdW": [5.0, 6.5, 7.6, 8.4], "spread": [1.1, 0.9, 0.7, 0.6]}}, "log10_reverse_rate_constant_per_second": {"r²SCAN+rVV10": [3.3, 5.0, 6.2, 7.1], "rev-vdW-DF2": [5.2, 6.5, 7.5, 8.1], "optB88-vdW": [6.0, 7.2, 8.0, 8.6], "spread": [2.7, 2.2, 1.8, 1.5]}, "log10_chance_that_a_colliding_molecule_reacts_before_it_leaves": {"r²SCAN+rVV10": [0.0, 0.0, 0.0, 0.0], "rev-vdW-DF2": [0.0, 0.0, 0.0, 0.0], "optB88-vdW": [0.0, 0.0, 0.0, 0.0], "spread": [0.0, 0.0, 0.0, 0.0]}, "log10_rate_per_site_per_second_if_it_were_the_only_reaction": {"r²SCAN+rVV10": [4.1, 4.1, 4.0, 4.0], "rev-vdW-DF2": [4.1, 4.1, 4.0, 4.0], "optB88-vdW": [4.0, 4.1, 4.0, 4.0], "spread": [0.1, 0.0, 0.0, 0.0]}}, {"equation": "Hf(NEtMe)₄ → Hf(NEtMe)₃* + NEtMe*", "note": "By r²SCAN+rVV10 at 150 °C its product mostly falls back, so its rate rests on the assumed further step, and would be higher if that is quicker, as when its parts move apart on the metal or one of them desorbs.", "vibrations": "calculated", "over_its_transition_state_from_the_bound_molecule": {"log10_prefactor_per_second_at_250_C": 14.4, "log10_rate_constant_per_second": {"r²SCAN+rVV10": [6.4, 8.0, 9.0, 9.7], "rev-vdW-DF2": [6.7, 8.2, 9.2, 9.9], "optB88-vdW": [6.6, 8.1, 9.1, 9.9], "spread": [0.3, 0.2, 0.2, 0.2]}}, "log10_rate_per_site_per_second_if_it_were_the_only_reaction": {"r²SCAN+rVV10": [-0.7, -0.4, -0.2, -0.1], "rev-vdW-DF2": [-0.7, -0.5, -0.3, -0.1], "optB88-vdW": [-1.2, -0.9, -0.6, -0.4], "spread": [0.5, 0.5, 0.4, 0.3]}}]}, "notes_on_the_results": {"doubts": ["The bound molecule comes within 2.5 Å of its periodic image, so its energy includes that contact.", "The program warned of the electronic state or energy of the surface alone (unconfirmed nonmagnetic state).", "The program warned of the electronic state or energy of the bound molecule (unconfirmed state)."]}, "run_times": ["placing of the adsorbate's starts, by geometry alone: 10 s on 4 vCPUs (Intel Xeon).", "relaxations with a learned potential, and not DFT (113 atoms): 61 s on one shared H100.", "search for poses with the learned potential PET-MAD-S 1.6.0 and D3 (113 atoms): 1,643 s on 16 vCPUs (AMD EPYC).", "r²SCAN+rVV10 relaxation, with the learned potential PET-MAD choosing the steps, 8 runs (64 to 113 atoms): 144 to 506 s each on 16 vCPUs (AMD EPYC, Intel Xeon).", "r²SCAN+rVV10 single point, with a search for lower electronic states, 9 runs (64 to 113 atoms): 2,300 to 5,081 s each on 16 vCPUs (AMD EPYC, Intel Xeon).", "r²SCAN+rVV10 relaxation of a molecule in the DFT code, with the learned potential PET-MAD choosing the steps (49 atoms): 62 s on 16 vCPUs (AMD EPYC).", "r²SCAN+rVV10 single point of a molecule in the DFT code, with a search for lower electronic states (49 atoms): 71 s on 16 vCPUs (AMD EPYC).", "search for the step's paths with the learned potential PET-MAD and D3(BJ), 2 runs (113 atoms): 3,728 to 4,449 s each on 32 vCPUs (AMD EPYC).", "r²SCAN+rVV10 search for saddles and their ends in the DFT code, with the learned potential PET-MAD choosing the steps, 3 runs (113 atoms): 2,127 to 23,173 s each on 32 vCPUs (AMD EPYC, Intel Xeon).", "r²SCAN+rVV10 single point, with a search for lower electronic states, 4 runs (113 atoms): 1,410 to 3,047 s each on 32 vCPUs (AMD EPYC, Intel Xeon).", "anneals by molecular dynamics, and relaxations with a learned potential, and not DFT, 2 runs (113 atoms): 75 to 100 s each on one shared H100.", "rev-vdW-DF2 single point of a molecule in the DFT code, with a search for lower electronic states (49 atoms): 48 s on 16 vCPUs (AMD EPYC).", "optB88-vdW single point of a molecule in the DFT code, with a search for lower electronic states (49 atoms): 98 s on 16 vCPUs (Intel Xeon).", "RPBE single point of a molecule in the DFT code, with a search for lower electronic states (49 atoms): 43 s on 16 vCPUs (Intel Xeon).", "rev-vdW-DF2 single point, with a search for lower electronic states, 2 runs (64 to 113 atoms): 351 to 530 s each on 16 vCPUs (AMD EPYC).", "optB88-vdW single point, with a search for lower electronic states, 2 runs (64 to 113 atoms): 359 to 1,689 s each on 16 vCPUs (AMD EPYC, Intel Xeon).", "RPBE single point, with a search for lower electronic states, 2 runs (64 to 113 atoms): 391 to 2,249 s each on 16 vCPUs (AMD EPYC, Intel Xeon).", "rev-vdW-DF2 single points on 3 structures in the DFT code, with a search for lower electronic states (113 atoms): 3,491 s on 32 vCPUs (Intel Xeon).", "optB88-vdW single points on 3 structures in the DFT code, with a search for lower electronic states (113 atoms): 1,356 s on 32 vCPUs (Intel Xeon).", "RPBE single points on 3 structures in the DFT code, with a search for lower electronic states (113 atoms): 1,178 s on 32 vCPUs (AMD EPYC).", "a run of the DFT code that needed more memory (113 atoms): 2,099 s on 16 vCPUs (Intel Xeon).", "rev-vdW-DF2 single points on 3 structures in the DFT code, with a search for lower electronic states (113 atoms): 2,866 s on 16 vCPUs (Intel Xeon).", "optB88-vdW single points on 3 structures in the DFT code, with a search for lower electronic states (113 atoms): 5,381 s on 16 vCPUs (Intel Xeon).", "RPBE single points on 3 structures in the DFT code, with a search for lower electronic states (113 atoms): 2,874 s on 16 vCPUs (Intel Xeon).", "r²SCAN+rVV10 force constants by finite differences in the DFT code, 33 runs (49 to 113 atoms): 894 to 7,317 s each on 16 vCPUs (AMD EPYC, Intel Xeon).", "r²SCAN+rVV10 force constants by finite differences in the DFT code, 10 runs (113 atoms): 3,052 to 12,095 s each on 32 vCPUs (AMD EPYC, Intel Xeon)."]}